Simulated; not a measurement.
{"formula": "K3InSi2O7", "space_group": "P6_3/mmc", "property": "electric field gradients and quadrupole couplings", "method": {"name": "r²SCAN", "program": "dft", "known_error": "In our tests on 74 crystals, 83 quadrupole couplings of various elements lay typically 10% from the measured ones, and within 25% four times in five, though small ones can be far off."}, "notes": ["The gradients are for atoms at rest. Vzz is the tensor's principal value of largest size. A coupling is the size of eQVzz/h, for the isotope's tabulated quadrupole moment Q (Stone, IAEA, INDC(NDS)-0833, 2021). A site's number counts its element's sites in the structure's order.", "Spin–orbit coupling is left out, which can move the gradients at and beside In. In our tests it moved some heavy elements' by next to nothing, and Bi's in Bi₂Se₃ by over half.", "The remaining notes are on the crystal's structure and ground state.", "The gap in r²SCAN is typically 20 to 30% too narrow, by our tests."], "structure": {"cell": {"a": 5.647, "c": 13.838}, "sites": [["K", "2b", 0, 0, 0.25], ["K", "4f", "1/3", "2/3", 0.5904], ["In", "2a", 0, 0, 0], ["Si", "4f", "1/3", "2/3", 0.1304], ["O", "2c", "1/3", "2/3", 0.25], ["O", "12k", 0.1756, 0.3512, 0.095]], "relaxed_in": "r²SCAN", "starting_structure": "a guess, made by putting other elements into another crystal's structure, and relaxing or resizing it with learned potentials"}, "values": {"sites": {"K1": {"Vzz_1e21_V_per_m2": -4.53, "asymmetry": 0.0, "isotope": "39K", "quadrupole_coupling_size_MHz": 6.6, "highest_NQR_line_MHz": 3.3}, "K2": {"Vzz_1e21_V_per_m2": 4.53, "asymmetry": 0.0, "isotope": "39K", "quadrupole_coupling_size_MHz": 6.61, "highest_NQR_line_MHz": 3.3}, "In": {"Vzz_1e21_V_per_m2": -0.53, "asymmetry": 0.0, "Vzz_axis": "along c", "isotope": "115In", "quadrupole_coupling_size_MHz": 9.88, "highest_NQR_line_MHz": 1.65}, "Si": {"Vzz_1e21_V_per_m2": 2.33, "asymmetry": 0.0}, "O1": {"Vzz_1e21_V_per_m2": 9.05, "asymmetry": 0.0, "isotope": "17O", "quadrupole_coupling_size_MHz": 5.6, "highest_NQR_line_MHz": 1.68}, "O2": {"Vzz_1e21_V_per_m2": 7.42, "asymmetry": 0.1, "isotope": "17O", "quadrupole_coupling_size_MHz": 4.59, "highest_NQR_line_MHz": 1.38}}}, "ground_state": {"method": "r²SCAN", "program": "dft", "energy_above_hull_meV_per_atom": 0, "magnetic_order": "none"}, "notes_on_the_results": {"notes": ["By Löwdin's projections, In's p orbital along the axis of Vzz holds 0.42 electrons, and the two across it 0.42 each on average. These counts move charge from anions to cations, so they compare only between sites with like neighbours, and to about 0.03 electron. In our tests an imbalance of under 0.2 electron followed the gradient poorly."]}, "run_times": {"this_property": ["r²SCAN single point with electric field gradients (26 atoms, 147 k-points): 12 s on 4 vCPUs (Intel Xeon).", "r²SCAN single point (26 atoms, 147 k-points): 28 s on 4 vCPUs (Intel Xeon).", "Together these used 2.7 vCPU-minutes."]}}